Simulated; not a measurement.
{"formula": "DyAsTe", "space_group": "Pnma", "property": "large polarons", "method": {"name": "r²SCAN, by Fröhlich's model and Feynman's solution of it, from the band masses, the Born charges and the vibrations at Γ", "program": "our DFT code", "known_error": "In our tests on six simple semiconductors and halides, the electrons' coupling lay within 20% of the value that follows from measurements in five (listed by Devreese, arXiv:cond-mat/0004497) and was half of it in CuCl (whose measured phonon we took from memory), and holes, edges of d or f bands and compounds of Pb, Bi or Po weren't tested; none of those tests used our PAW files with 4f in the core."}, "notes": ["Spin–orbit coupling is left out. Where an edge is made of the levels of As or Te, other than s levels, it can change that carrier's mass severalfold, and the other values change with the mass.", "With 4f held in the core, the band edges are those of the other electrons, and the real crystal may have a 4f level between them.", "Masses are in electron masses, at the polar phonons' energy from each band edge, and α is the Fröhlich coupling. The model leaves out short-range forces, which can trap a carrier whatever its α.", "Here k is in the reciprocal vectors of the cell that is given.", "The remaining notes are on the crystal's structure and ground state.", "Dy is calculated as trivalent, with its 4f electrons held in the core, so their moment and levels are left out. Its PAW file is pslibrary's, regenerated with an added f projector that was set by agreement with VASP.", "The ground state's values with spin–orbit coupling are our DFT code's without it, plus the changes that VASP finds in r²SCAN, since our DFT code can't add it with our PAW files that hold 4f electrons in the core."], "caution": "Some of these results are doubtful; see the notes after them.", "structure": {"cell": {"a": 7.534, "b": 4.049, "c": 9.917}, "sites": [["Dy", "4c", 0.2314, 0.25, 0.1583], ["As", "4c", 0.0958, 0.25, 0.4607], ["Te", "4c", 0.0846, 0.25, 0.8511]], "relaxed_in": "r²SCAN", "starting_structure": "a measured one from the Crystallography Open Database"}, "values": {"electron_frohlich_coupling": 0.167, "electron_polaron_binding_meV": 3.1, "electron_polaron_mass_m_e": 0.17, "hole_frohlich_coupling": null, "hole_polaron_binding_meV": null, "hole_polaron_mass_m_e": null, "mean_longitudinal_polar_phonon_meV": 18}, "ground_state": {"method": "r²SCAN", "program": "our DFT code", "energy_above_hull_meV_per_atom": 0, "magnetic_order_without_4f_moments": "none"}, "notes_on_the_results": {"notes": ["ε∞ is 18.23 and ε₀ is 24.8, and 1/ε∞ − 1/ε₀, as a mean over directions, is 0.0145. The longitudinal polar modes that screen most lie between 14 and 21 meV.", "Electrons, at the zone-boundary point k = (0.5, 0, 0.5): the conductivity mass is 0.17, and α uses ⟨√m⟩² = 0.17, over 2 bands. Summed over the polar modes, α is 0.17, and with a mean phonon of 18 meV the length √(ħ/2mω) is 34.5 Å. The polaron is bound by 3.1 meV, and its mass is 0.17. By direction and band, the masses run from about 0.11 to 0.34 or more, so one mass stands for them only roughly.", "Holes, at a point near k = (0.3, 0, 0): the conductivity mass is 0.38, and α uses ⟨√m⟩² = 0.51. Summed over the polar modes, α is 0.28, and with a mean phonon of 19 meV the length √(ħ/2mω) is 19.9 Å. The polaron is bound by 5.2 meV, and its mass is 0.41. With the band's anisotropy, the coupling is taken to add to the polaron's mass as α = 0.43 would in a round band. By direction and band, the masses run from about 0.16 to 3.1 or more, so one mass stands for them only roughly. None of these numbers for the holes counts as a value, since in r²SCAN another valley at the zone-boundary point k = (0.5, 0, 0.5), or a flat stretch of the band, lies within 0.05 eV of their edge, and the model leaves that out.", "With so narrow a calculated gap, ε∞ and a light band's mass can be far off, and the polarons' values with them.", "The remaining notes are on the crystal's structure and ground state.", "The ground state's band edges weren't searched for again with spin–orbit coupling, so its gap with that may be too wide.", "Without spin–orbit coupling, a narrow gap in r²SCAN of a compound of Sb, Te, Hg or Tl can be too wide as well as too narrow."]}, "run_times": {"this_property": ["Our DFT code, r²SCAN DFPT Γ-point phonons, permittivity and Born charges with their ground state (12 atoms, 126 k-points, 2,640-point k-mesh for the field's response in a reduced basis): 21 min on 16 vCPUs (Intel Xeon).", "Our DFT code, r²SCAN DFPT permittivity and Born charges with their ground state (12 atoms, 540 k-points, 4,368-point k-mesh for the field's response in a reduced basis): 11 min on 32 vCPUs (AMD EPYC).", "Our DFT code, r²SCAN single point with band energies, 2 runs (12 atoms, 72 k-points): 12 s (bands at 98 k-points) and 21 s (bands at 56 k-points) on 16 vCPUs.", "Our DFT code, r²SCAN single point with band energies, 3 runs (12 atoms, 72 k-points): from 17 s (bands at 4 k-points) to 22 s (bands at 7 k-points) on 4 vCPUs (Intel Xeon), summing to 61 s.", "Together these used 12 vCPU-hours."]}}